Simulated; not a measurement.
{"formula": "YZn3", "space_group": "Cmcm", "property": "plasma frequency and Fermi velocity", "method": {"name": "r²SCAN", "program": "The DFT code and BoltzTraP2 26.3.1", "known_error": "In our tests on 28 metals, its plasma frequencies missed the measured ones by 13% in the median and were mostly too high, most of all in the magnets Fe and FeSn, at 1.7 and 2.6 times the measured."}, "notes": ["BoltzTraP2 interpolated the bands from 630 irreducible k-points. The sums over the Fermi surface are at 300 K, without spin–orbit coupling. The plasma frequency is Drude's, unscreened. All electrons are taken to have one mean free path λ, which isn't calculated. Correlations that make electrons heavier are left out."], "values": {"plasma_frequency_eV": 4.3, "rms_fermi_velocity_1e5_m_per_s": 5.23, "resistivity_times_mean_free_path_1e-16_ohm_m2": 14.6, "lowest_plasma_frequency_eV": 3.88, "highest_plasma_frequency_eV": 4.53, "resistivity_times_mean_free_path_along_best_axis_1e-16_ohm_m2": 13.4, "resistivity_times_mean_free_path_along_worst_axis_1e-16_ohm_m2": 17.3}, "structure": {"cell": {"a": 4.35, "b": 10.105, "c": 6.553}, "sites": [["Y", "4c", 0, 0.0913, 0.25], ["Zn", "4c", 0, 0.7958, 0.25], ["Zn", "8f", 0, 0.3774, 0.0593]], "relaxed_in": "r²SCAN", "starting_structure": "a calculated one from the Alexandria database"}, "ground_state": {"method": "r²SCAN", "program": "dft", "energy_above_hull_meV_per_atom": 0, "magnetic_order": "none"}, "notes_on_the_results": {"notes": ["The plasma frequency is 4.53 eV along a, 4.47 along c and 3.88 along b, with a root mean square of 4.30. On their own k-mesh, these sums have 0.47 states per eV and atom at the Fermi level.", "The resistivity times λ is 13.4 × 10⁻¹⁶ Ω m² along a, 13.7 along c and 17.3 along b, with a harmonic mean of 14.6."]}, "run_times": {"this_property": ["r²SCAN single point with band energies (8 atoms, 288 k-points, bands at 108 k-points): 16 s on 4 vCPUs (AMD EPYC).", "r²SCAN single point with band energies, 4 runs (8 atoms, 288 k-points): from 10 s (bands at 240 k-points) to 12 s (bands at 320 k-points) on 16 vCPUs (AMD EPYC), summing to 44 s.", "BoltzTraP2, band interpolation and Boltzmann transport, 3 runs (8 atoms, 7 bands): from 8 s (108 irreducible k-points) to 10 s (630 irreducible k-points) on 4 vCPUs (AMD EPYC), summing to 26 s.", "Together these used 15 vCPU-minutes."]}}